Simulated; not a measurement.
{"formula": "Ca4Bi2O", "space_group": "I4/mmm", "property": "point defect", "of": {"defect": "V on Ca's site", "site": ["Ca", "4c", 0, 0.5, 0]}, "method": {"name": "HSE06 supercell at one k-point, with the atoms held where r²SCAN+rVV10 left them after a search in PBEsol, and corrected for its size", "program": "VASP 6.6.1, with our DFT code for the band gap and the permittivities, and pydefect 0.10.1 for the correction", "known_error": "Twelve levels of V to Ni in five semiconductors, none an oxide or halide, lay 0.2 eV too near the valence band on average and up to 0.75."}, "notes": ["Charges from +3 to −3 were calculated, in a supercell of 49 atoms whose images lie 10.5 Å apart. There, at one mean-value k-point, away from Γ, VASP relaxed 31 defect structures with PBEsol, and then, with r²SCAN+rVV10, the best at each charge that the defect held. A relaxation stops, often at its first step in the second functional, once it is predicted to gain under 4 meV more in the first or 8 meV in the second, and that gain is counted. One that runs out of steps may have up to 50 meV left. The size correction (after Kumagai and Oba) uses a static permittivity of 18 to 44 by axis. Of two sites it is on the one that is lowest at a charge of +3, by 1.18 eV in PBEsol. Its other charges were started only there, and on another site its levels may differ.", "Where V has a partly filled d or f shell, its levels are less sure, since its structures and spins are r²SCAN's, and a hybrid too can misplace such a shell.", "The remaining notes are on the crystal's structure and ground state.", "Without spin–orbit coupling, the gap in r²SCAN+rVV10 of a compound of Pb, Bi or Po can be far wider than the real one, as it is in PbTe and Bi₂Te₃.", "With spin–orbit coupling a gap in r²SCAN+rVV10 is usually too narrow, so it needn't be nearer the real one than the gap without."], "caution": "Some of these results are doubtful; see the notes after them.", "structure": {"cell": {"a": 4.715, "c": 16.432}, "sites": [["Ca", "4c", 0, 0.5, 0], ["Ca", "4e", 0, 0, 0.1632], ["Bi", "4e", 0, 0, 0.3594], ["O", "2a", 0, 0, 0]], "relaxed_in": "r²SCAN+rVV10", "starting_structure": "a calculated one from the Materials Project"}, "values": {"host_band_gap_eV": 1.43, "stable_charges": [0], "transition_levels": []}, "ground_state": {"method": "r²SCAN+rVV10", "program": "our DFT code", "energy_above_hull_meV_per_atom": 0, "magnetic_order": "none"}, "notes_on_the_results": {"notes": ["VASP then ran HSE06 on three of the defect's structures and on the perfect cell, with the atoms held. Those are the states that were stable in r²SCAN or might become so, and the hybrid hasn't tested any other charge. The valence-band top is the perfect cell's highest level, moved by r²SCAN's step from its k-point to the true top, and the gap of 1.4 eV is HSE06's by our DFT code. These values leave out spin–orbit coupling, which narrows the ground state's gap by 0.52 eV.", "The defect is neutral at every Fermi level, with no level found in the gap. No positive state was found to be stable in the gap (though the crossing (+1/0) lies only 0.17 eV inside the valence band). No negative state was found to be stable in the gap (though the crossing (0/−1) lies only 0.27 eV inside the conduction band).", "Counting from the valence-band top, the study from r²SCAN+rVV10's energies, in the same gap, has no level in the gap.", "At a charge of 0, with three unpaired electrons and 95% of the atoms' spin on one V, it has 2 O at 2.26 Å and 4 Bi at 3.24 Å, where Ca had 2 O at 2.36 Å and 4 Bi at 3.30 Å.", "Places off the site weren't searched at a charge of +3, and so small an ion may lie lower at one. Only the nearest neighbours are listed, so longer bonds may be left out."]}, "run_times": {"this_property": ["Our DFT code, r²SCAN single point, 2 runs (7 atoms): 5 s (75 k-points) and 6 s (243 k-points) on 4 vCPUs (AMD EPYC).", "Our DFT code, r²SCAN single point with band energies, 4 runs (7 atoms): from 5 s (75 k-points, bands at 12 k-points) to 8 s (75 k-points, bands at 39 k-points) on 4 vCPUs (AMD EPYC), summing to 25 s.", "Our DFT code, HSE06 single point with band energies (7 atoms, 147 k-points, bands at 3 k-points): 61 s on 16 vCPUs (AMD EPYC).", "Our DFT code, r²SCAN DFPT Γ-point phonons, permittivity and Born charges with their ground state (7 atoms, 147 k-points, 1,176-point k-mesh for the density and further k-points of its own for the field's response): 82 s on 16 vCPUs (AMD EPYC).", "Our DFT code, r²SCAN DFPT Γ-point phonons with their ground state (7 atoms, 512 k-points): 41 s on 16 vCPUs (AMD EPYC).", "pydefect, finite-size charge corrections, 34 runs: 2 to 4 s each on 4 vCPUs, summing to 91 s.", "Its runs, timed or not, include those on the perfect crystal, and the semilocal search for the defect's structures."]}}